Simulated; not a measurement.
{"formula": "Pb4I3Br5", "space_group": "P3m1", "property": "effective masses", "method": {"name": "r²SCAN+rVV10 without spin–orbit coupling or phonons, as the bare bands' conductivity masses, averaged over each edge's carriers at 300 K", "program": "The DFT code and BoltzTraP2 26.3.1"}, "notes": ["A carrier's mass is the harmonic mean over directions.", "The distance to the next band is the least at one k-point, among the states within 0.1 eV of the edge.", "A density-of-states mass gives the effective density of states at 300 K, and can lie under the conductivity mass where a band isn't parabolic.", "Spin–orbit coupling on its heavy atoms can change the masses markedly.", "Values are capped at 50 mₑ. A heavier mass is only rough, and the interpolation's noise can make it far too light.", "The remaining notes are on the crystal's structure and ground state.", "Without spin–orbit coupling, the gap in r²SCAN+rVV10 of a halide of Tl or Pb is typically about 10% too narrow.", "With spin–orbit coupling a gap in r²SCAN+rVV10 is usually too narrow, so it needn't be nearer the real one than the gap without."], "caution": "Some of these results are doubtful; see the notes after them.", "values": {"electron_mass_mₑ": 0.56, "electron_masses_by_direction_mₑ": {"in the ab plane": 0.37, "along c": "over 50"}, "electron_density_of_states_mass_mₑ": 0.7, "effective_density_of_conduction_states_at_300_K_per_cm3": 1.5e+19, "conduction_bottom_at": "Γ", "distance_to_the_next_conduction_band_eV": 0.29, "hole_mass_mₑ": 4.8, "hole_masses_by_direction_mₑ": {"in the ab plane": 3.5, "along c": 19}, "hole_density_of_states_mass_mₑ": 2.9, "effective_density_of_valence_states_at_300_K_per_cm3": 1.3e+20, "valence_top_at": "Γ", "distance_to_the_next_valence_band_eV": 0.06}, "structure": {"cell": {"a": 4.474, "c": 26.113}, "sites": [["Pb", "1a", 0, 0, 0], ["Pb", "1a", 0, 0, 0.2559], ["Pb", "1b", "1/3", "2/3", 0.4897], ["Pb", "1b", "1/3", "2/3", 0.745], ["I", "1a", 0, 0, 0.5637], ["I", "1a", 0, 0, 0.8189], ["I", "1b", "1/3", "2/3", 0.074], ["Br", "1b", "1/3", "2/3", 0.3177], ["Br", "1c", "2/3", "1/3", 0.1933], ["Br", "1c", "2/3", "1/3", 0.4278], ["Br", "1c", "2/3", "1/3", 0.6828], ["Br", "1c", "2/3", "1/3", 0.938]], "relaxed_in": "r²SCAN+rVV10", "starting_structure": "a calculated one from the Open Quantum Materials Database"}, "ground_state": {"method": "r²SCAN+rVV10", "program": "dft", "energy_above_hull_meV_per_atom": 28, "magnetic_order": "none"}, "notes_on_the_results": {"notes": ["Electrons, whose edge lies at Γ: 0.37 mₑ in the ab plane and 2600 along c, with a harmonic mean of 0.56. Their density-of-states mass, with all bands and valleys, is 0.70 mₑ. At the edge's own wavevector, the next band lies 0.31 eV higher. Among the states within 0.1 eV of the edge, that vertical distance falls to about 0.29 eV."], "on_the_method": {"known_error": "We have no test on bands as narrow as its holes', whose masses depend strongly on the functional, and whose real carriers often hop as small polarons."}}, "run_times": {"this_property": ["r²SCAN+rVV10 single point with band energies (12 atoms, 25 k-points, bands at 19 k-points): 41 s on 4 vCPUs (Intel Xeon).", "r²SCAN+rVV10 single point with band energies, 4 runs (12 atoms, 25 k-points): from 22 s (bands at 70 k-points) to 55 s (bands at 320 k-points) on 16 vCPUs (Intel Xeon), summing to 2.6 min.", "BoltzTraP2, band interpolation and Boltzmann transport (12 atoms, 6 bands, 161 irreducible k-points): 4 s on 4 vCPUs (AMD EPYC).", "Together these used 45 vCPU-minutes."]}}